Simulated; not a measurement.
{"step": "CHCHCHCHCH* → CHCHCH* + C2H2*", "face": "NiAl(100)", "about": "Part of a network of reactions for the thermal atomic layer deposition of NiAl on itself. The slab was cut from the crystal at rev-vdW-DF2's lattice (a = 2.881 Å), and is 8.6 Å thick, with its lowest 57% of atoms held and Al outermost. In rev-vdW-DF2 its surface energy is 26% above that of the lowest face that was tried, (110), at chemical potentials midway between those of the film's equilibria with its two neighbouring solids. In rev-vdW-DF2's tests of this slab with Cl, CO and an adatom, a finer k-mesh than the energies' moved an energy of adsorption by up to 0.02 eV (1.4%), a wider cell (where the site was the same) by 0.007 eV (0.4%), and more held layers by 0.03 eV (1.9%), where the percentages are of those energies' mean size.", "method": "Plane-wave PAW DFT in our DFT code. rev-vdW-DF2 made the structures and vibrations, from starts that learned potentials proposed, and r²SCAN+rVV10, optB88-vdW and RPBE are single points on those structures. optB88-vdW is close kin to rev-vdW-DF2, so their agreement shows little, and RPBE has no dispersion, so it binds large fragments too weakly. A star marks what is adsorbed. Each fragment is alone in its cell on a clean face, where a film that grows is crowded and rough. Energies are electronic, with no zero-point energy unless they say so. The slab is Al48Ni36, with its lowest 48 atoms held, in a cell of 1.00 nm² by 25 Å, with a dipole correction. Its k-mesh is 2×2 shifted for structures and 3×3 shifted for energies, which are extrapolated from a Gaussian smearing of 0.2 eV. Each energy had a search for lower electronic states. rev-vdW-DF2's also tested for a magnet, and the other methods have spin only where it found one. Wavenumbers are with the slab held still, so by the reduced mass the stretch of a bond to one of its atoms is too low, by up to about half where that atom is much the lighter. Reactants and products are each at their lowest found, and apart, from runs that aren't among those timed here. Atoms count as bonded within 1.22 times the sum of their covalent radii plus 0.1 Å, and hollows of different stacking aren't told apart.", "search": "The learned potential PET-MAD began 18 scans and 40 guesses with the bonds half made, and refined the lowest, which it also tried at 24 other places. Another learned potential climbed from 32 copies of the lowest tops. DFT tried 1 of the lowest paths, and a lower one may exist. Moves between sites and conformers are taken to be faster than the step. One calculator jumped between all these structures, which is the likely cause of any warning on its trajectory's energy.", "known_errors": ["Against 15 barriers of small molecules on Ru, Rh, Ir and NiAl, derived from measurements (three are those of functionals that match molecular beams, one of them RPBE), the mean absolute error was 0.41 eV (46% of the mean size) in rev-vdW-DF2, 0.50 (55%) in r²SCAN+rVV10, 0.35 (39%) in optB88-vdW and 0.16 (18%) in RPBE. On average rev-vdW-DF2 put the 7 from the gas 0.56 eV (77%) too low, the 5 splittings on the surface 0.29 eV (31%) too low and the 3 recombinations 0.28 eV (22%) too high. In rev-vdW-DF2, 29 differences between them of over 0.2 eV (0.87 on average) were 58% off, and 86% had the right sign. So rev-vdW-DF2 missed our pass mark (0.2 eV and 25%, with differences under 50% off and 85% right in sign). RPBE met it. Trends between faces are barely tested. No measured case had a halogen, a precursor or a large ligand, or was on Mo or a silicide.", "A random 162 steps were searched again on PET-MAD alone, about three times as hard and from another seed. In rev-vdW-DF2 its top was over 0.1 eV lower (about 14% of a typical barrier) in 24, and that much higher in 11. Only 10 of the lower ones were converged saddles that lead to the products, and those were at most 0.5 eV lower.", "As a test of the program alone, VASP made r²SCAN+rVV10 single points on the same structures for 1099 steps of smaller fragments without spin. Its barriers differed from our DFT code's by a mean 0.004 eV (0.6% of their mean size), and by at most 0.03."], "outcome": "The top is a saddle that was converged on DFT's forces, with a negative curvature along its mode. DFT relaxations from its two sides gave the structures before and after it. Those could stop at 0.05 eV/Å, so either may be a shelf and no true minimum.", "top_above_the_reactants_eV": {"rev-vdW-DF2": 0.74, "r²SCAN+rVV10": 0.75, "optB88-vdW": 0.66, "RPBE": 0.7, "range": "0.09 eV, 13% of their mean size (0.09 eV without RPBE)"}, "reaction_energy_eV": {"rev-vdW-DF2": -0.72, "r²SCAN+rVV10": -0.75, "optB88-vdW": -0.82, "RPBE": -0.8, "range": "0.10 eV, 13% of their mean size (0.10 eV without RPBE)", "signs": "agree"}, "rates": {"about": "By transition-state theory, at kT/h over the highest in free energy of the top and the two sides, with no tunnelling, diffusion or count of equivalent paths. Where two fragments meet, a constant is per site, and is to be multiplied by both coverages. The adsorbate's atoms vibrate harmonically on a rigid slab, with imaginary modes and those under 50 cm⁻¹ raised to that, which understates the entropy of what is loosely bound.", "°C": [200, 300, 400], "forward": {"rev-vdW-DF2_zero_point_change_to_the_top_eV": -0.06, "rev-vdW-DF2_prefactor_over_the_top_at_300_°C_per_s": "1.7e+13", "log10_rate_constant_per_s": {"rev-vdW-DF2": [5.9, 7.3, 8.2], "r²SCAN+rVV10": [5.8, 7.1, 8.1], "optB88-vdW": [6.7, 7.9, 8.8], "RPBE": [6.4, 7.6, 8.5], "range": [0.9, 0.8, 0.7], "range_without_RPBE": [0.9, 0.8, 0.7]}}, "backward": {"rev-vdW-DF2_zero_point_change_to_the_top_eV": 0.01, "rev-vdW-DF2_prefactor_over_the_top_at_300_°C_per_s": "4.4e+12", "log10_rate_constant_per_s": {"rev-vdW-DF2": [-3.0, -0.3, 1.6], "r²SCAN+rVV10": [-3.5, -0.7, 1.3], "optB88-vdW": [-3.3, -0.5, 1.4], "RPBE": [-3.4, -0.6, 1.4], "range": [0.5, 0.4, 0.3], "range_without_RPBE": [0.5, 0.4, 0.3]}}}, "in_rev-vdW-DF2": {"apart": {"CHCHCHCHCH*": "C to 2 Al (×2); C to 1 Al (×2)", "C2H2*": "C to 2 Al (×2)", "CHCHCH*": "C to 2 Al (×2)"}, "along_the_path": {"before": {"eV_against_the_top_on_the_structures_mesh": -0.72, "parting_C5–C7_Å": 1.54, "bonded": "C to 2 Al (×2); C to 1 Al (×2)"}, "top": {"eV_against_the_top_on_the_structures_mesh": 0.0, "parting_C5–C7_Å": 2.22, "bonded": "C to 2 Al (×3); C to 1 Al"}, "after": {"eV_against_the_top_on_the_structures_mesh": -0.29, "parting_C5–C7_Å": 2.84, "bonded": "C to 2 Al (×4)"}}, "at_the_top": {"bonds_to_the_slab_Å": {"C1–Al(s)": [2.06, 2.07], "C5–Al(s)": [1.99], "C7–Al(s)": [2.02, 2.55], "C9–Al(s)": [2.06, 2.08]}, "own_bonds_Å": {"C1–C3": 1.44, "C3–C5": 1.4, "C7–C9": 1.44}, "bader_charge_e": -3.66, "bader_charges_e": {"C1": -1.17, "C3": -0.04, "C5": -0.69, "C7": -0.66, "C9": -1.14}, "work_function_eV": {"clean": 4.22, "with_it": 4.03}, "largest_move_of_a_slab_atom_Å": 0.25, "wavenumbers_cm-1": "266i 141 198 265 291 316 390 398 443 468 529 645 719 767 800 891 952 1002 1028 1098 1109 1194 1213 1282 1395 2935 2936 2959 2960 3017", "structure_Å": "C1 0.00 0.00 1.65; H2 -0.67 0.61 2.29; C3 0.76 -0.96 2.42; H4 0.66 -0.88 3.51; C5 1.54 -2.01 1.93; H6 1.90 -2.70 2.71; C7 3.66 -1.39 1.65; H8 3.74 -0.87 2.62; C9 4.41 -2.62 1.54; H10 4.85 -3.00 2.48; Al(s) 0.69 1.24 0.14; Al(s) -0.88 -0.93 0.05; Al(s) 1.52 -2.58 0.03; Al(s) 5.55 -1.85 0.01; Al(s) 3.17 -0.33 0.00; Al(s) 4.01 -4.04 0.09"}}, "run_times": ["a search for a fragment's poses with the learned potential PET-MAD (94 atoms): 1,048 s on 16 vCPUs (Intel Xeon).", "a search for a step's saddles with the learned potential PET-MAD (94 atoms): 980 s on 16 vCPUs (AMD EPYC).", "rev-vdW-DF2 search for a saddle and its ends in our DFT code, with the learned potential PET-MAD choosing the steps (94 atoms): 655 s on 16 vCPUs (Intel Xeon).", "rev-vdW-DF2 relaxation of a slab in our DFT code (84 atoms): 53 s on 16 vCPUs (Intel Xeon).", "rev-vdW-DF2 single point on a slab in our DFT code, with a search for lower electronic states, 3 runs (84 to 94 atoms): 25 to 516 s each on 16 vCPUs (AMD EPYC, Intel Xeon).", "r²SCAN+rVV10 single point on a slab in our DFT code, with a search for lower electronic states, 2 runs (84 to 94 atoms): 130 to 214 s each on 16 vCPUs (Intel Xeon).", "optB88-vdW single point on a slab in our DFT code, with a search for lower electronic states, 2 runs (84 to 94 atoms): 37 to 63 s each on 16 vCPUs (AMD EPYC).", "RPBE single point on a slab in our DFT code, with a search for lower electronic states, 2 runs (84 to 94 atoms): 32 to 58 s each on 16 vCPUs (AMD EPYC, Intel Xeon).", "searches for saddles and their ends with a learned potential, and not DFT (94 atoms): 18 s on one shared H100.", "rev-vdW-DF2 force constants of an adsorbate by finite differences in our DFT code, 2 runs (94 atoms): 689 to 696 s each on 16 vCPUs (AMD EPYC, Intel Xeon)."]}